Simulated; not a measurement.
{"step": "SiH3Cl* → SiH2Cl* + H*", "covered_by": "F*, 16 in the cell, or 10.2 a nm²", "face": "IrSi(011)", "about": "Part of a network of reactions for the thermal atomic layer deposition of IrSi on itself. The slab was cut from the crystal at rev-vdW-DF2's lattice (a = 5.556, b = 3.295, c = 6.265 Å), and is 7.4 Å thick, with its lowest 50% of atoms held and Si outermost. In rev-vdW-DF2 it had the lowest surface energy, by only 1 to 3%, of 38 endings of 9 low-index faces that aren't polar, each in its smallest cell, at chemical potentials midway between those of the film's equilibria with its two neighbouring solids. In rev-vdW-DF2's tests of this slab with Cl, CO and an adatom, a finer k-mesh than the energies' moved an energy of adsorption by up to 0.03 eV (1.6%), and more held layers by 0.07 eV (4.1%), where the percentages are of those energies' mean size.", "method": "Plane-wave PAW DFT in our DFT code. rev-vdW-DF2 made the structures and vibrations, from starts that learned potentials proposed, and r²SCAN+rVV10, optB88-vdW and RPBE are single points on those structures. optB88-vdW is close kin to rev-vdW-DF2, so their agreement shows little. RPBE has no dispersion, so it binds large fragments too weakly, to the slab and to each other. A star marks what is adsorbed. Energies are electronic, with no zero-point energy unless they say so. PET-MAD ran with D3 dispersion. The slab is Ir48Si48, with its lowest 48 atoms held, in a cell of 1.57 nm² by 25 Å, with a dipole correction. Its k-mesh is 2×2 shifted for structures and 2×2 shifted for energies, which are extrapolated from a Gaussian smearing of 0.2 eV. Each energy had a search for lower electronic states. rev-vdW-DF2's also tested for a magnet, and the other methods have spin only where it found one. In a bond or a structure the slab's atoms are marked (s) and the layer's (l), and z is from the slab's highest atom under the layer alone. Atoms count as bonded within 1.22 times the sum of their covalent radii plus 0.1 Å, and hollows of different stacking aren't told apart. Wavenumbers are with the slab held still, so by the reduced mass the stretch of a bond to one of its atoms is too low, by up to about half where that atom is much the lighter. The layer is held still too, so the stretch of a heavy atom's bond to one of its light atoms can be several times too low. The layer's copies are spectators, and whatever the equation names is added to them. Every structure has that same count, which stay whole on the slab but are arranged anew, and its energy is taken against the layer alone, as its own search arranged it, which needn't be the lowest way. What is added can squeeze the spectators into the rest of a small cell, which can cost more than on a wide face at this coverage. Only a metal atom that is added, bare or in a complex, may bond to spectators, and not if one of its ligands is their like. Any other bond to one counts as another species, and so as another step. Whether such a layer would form, or last at a process's temperature, isn't tested here. Each reactant and product is at its lowest found, in a cell of its own with the whole layer. But SiH3Cl* was sought by landing the free molecule, so a lower form may lie behind a barrier. A path may pass through such a form, and the values still count from the given one.", "the_layer_alone_in_rev-vdW-DF2": {"copies_by_their_bonds": {"F to 1 Si": 14, "F to 1 Ir and 1 Si": 2}, "it_rebuilds_the_face": "It moves atoms of the slab by up to about 1.5 Å."}, "search": "The learned potential PET-MAD began 18 scans and 40 guesses with the bonds half made, tried tops in 96 further arrangements of the spectators, and refined the lowest. DFT tried 3 of its lowest paths, and a lower one may exist. Moves between sites, of the spectators too, are taken to be faster than the step.", "known_errors": ["Against 15 barriers of small molecules on Ru, Rh, Ir and NiAl, derived from measurements (three are those of functionals that match molecular beams, one of them RPBE), the mean absolute error was 0.41 eV (46% of the mean size) in rev-vdW-DF2, 0.50 (55%) in r²SCAN+rVV10, 0.35 (39%) in optB88-vdW and 0.16 (18%) in RPBE. On average rev-vdW-DF2 put the 7 from the gas 0.56 eV (77%) too low, the 5 splittings on the surface 0.29 eV (31%) too low and the 3 recombinations 0.28 eV (22%) too high. In rev-vdW-DF2, 29 differences between them of over 0.2 eV (0.87 on average) were 58% off, and 86% had the right sign. So rev-vdW-DF2 missed our pass mark (0.2 eV and 25%, with differences under 50% off and 85% right in sign). RPBE met it. Trends between faces are barely tested. No measured case had a halogen, a precursor or a large ligand, or was on Mo or a silicide.", "That check is of clean faces. Among spectators only two values were checked, water's binding among O on Ru and CO's barrier to burning among O on Rh (with 0.44 of a layer, against the measured 0.5), and the mean absolute error was 0.18 eV (20% of the mean size) in rev-vdW-DF2, 0.33 (37%) in r²SCAN+rVV10, 0.18 (21%) in optB88-vdW and 0.27 (30%) in RPBE. These are too few for a pass.", "A lower arrangement may exist. A fragment that is no step's reactant has seldom had such a start.", "Of 161 random states and tops on covered faces, a search twice as long from another seed found one lower by over 0.1 eV for 29 (18%), by 1.12 eV at most, and only a higher one for 25. It found one for 1 of the 2 that had none.", "In 14 random cases with no spin in the narrower cells, VASP's r²SCAN+rVV10 gave the saddles' heights over their two ends within 0.008 eV of this program's on average (1.0% of their mean size), and 0.04 eV at worst."], "outcome": "The top is a saddle that was converged on DFT's forces, with a negative curvature along its mode. DFT relaxations from its two sides gave the structures before and after it. Those could stop at 0.05 eV/Å, so either may be a shelf and no true minimum. It's the highest point of a path of several stages, not all of which DFT followed. The reactants are still whole on both sides of this saddle, so it only changes how they're bound. A further search went on from there towards the products, and its top lies 0.12 eV lower in rev-vdW-DF2.", "top_above_the_reactants_eV": {"covered": {"r²SCAN+rVV10": 0.03, "optB88-vdW": 0.51, "RPBE": 0.43}}, "top_above_the_free_molecule_eV": {"covered": {"r²SCAN+rVV10": -0.47, "RPBE": 0.69, "signs": "differ, but only by RPBE's"}, "clean": {"rev-vdW-DF2": -0.4, "r²SCAN+rVV10": -0.49, "optB88-vdW": -0.38, "RPBE": 0.28}}, "rise_of_the_top_from_the_clean_face_eV": {"r²SCAN+rVV10": 0.02, "optB88-vdW": 0.22, "RPBE": 0.4, "signs": "too near zero to tell"}, "rates": {"about": "By transition-state theory, at kT/h over the highest in free energy of the top and the two sides, with no tunnelling, diffusion or count of equivalent paths. Where two fragments meet, a constant is per site, and is to be multiplied by both coverages. The adsorbate's atoms vibrate harmonically on a rigid slab, with imaginary modes and those under 50 cm⁻¹ raised to that, which understates the entropy of what is loosely bound. They leave out the layer's own vibrations and the entropy of its arrangements. The products apart have no energy here, so no rise to them is counted.", "°C": [200, 300, 400], "forward": {"rev-vdW-DF2_zero_point_change_to_the_top_eV": 0.0, "rev-vdW-DF2_prefactor_over_the_top_at_300_°C_per_s": "8.4e+11", "log10_rate_constant_per_s": {"rev-vdW-DF2": [9.3, 9.8, 10.1], "r²SCAN+rVV10": [11.7, 11.7, 11.7], "optB88-vdW": [6.5, 7.4, 8.1], "RPBE": [7.4, 8.1, 8.7], "range": [5.2, 4.3, 3.6], "range_without_RPBE": [5.2, 4.3, 3.6]}}, "from_the_gas": {"about": "Of an ideal gas that is trapped at every collision, and then either leaves or takes this step, on 15 sites a nm². It assumes a free way to where the path begins, which may be a ready hole in the layer, so the real chance may be orders of magnitude lower.", "collisions_per_site_and_s_at_10_Pa": [9900.0, 9000.0, 8300.0], "log10_chance_per_collision_if_the_way_in_is_free": {"rev-vdW-DF2": [-1.7, -2.0, -2.1], "r²SCAN+rVV10": [-0.1, -0.3, -0.5], "optB88-vdW": [-2.5, -2.7, -2.7], "RPBE": [-11.6, -10.1, -9.1], "range": [11.5, 9.8, 8.6], "range_without_RPBE": [2.4, 2.4, 2.2]}}}, "in_rev-vdW-DF2": {"apart": {"SiH3Cl*": "H to 1 Ir", "H*": "H to 1 Ir"}, "along_the_path": {"before": {"eV_against_the_top_on_the_structures_mesh": -0.04, "parting_Si1–H4_Å": 1.59, "bonded": "H to 1 Ir"}, "top": {"eV_against_the_top_on_the_structures_mesh": 0.0, "parting_Si1–H4_Å": 1.61, "bonded": "H to 1 Ir"}, "after": {"eV_against_the_top_on_the_structures_mesh": -0.17, "parting_Si1–H4_Å": 1.63, "bonded": "H to 1 Ir"}}, "at_the_top": {"bonds_to_the_slab_Å": {"H4–Ir(s)": [1.81]}, "own_bonds_Å": {"Si1–H2": 1.48, "Si1–H3": 1.47, "Si1–H4": 1.61, "Si1–Cl5": 2.03}, "bader_charge_e": 0.26, "bader_charges_e": {"Si1": 2.64, "H2": -0.6, "H3": -0.59, "H4": -0.5, "Cl5": -0.69}, "work_function_eV": {"the_layer_alone": 7.09, "with_it": 6.68}, "wavenumbers_cm-1": "52 55 79 100 159 380 558 593 654 774 818 899 1707 2203 2272", "to_the_nearest_spectators_Å": ["H3–F(l) 2.37", "H2–F(l) 2.67", "Si1–F(l) 2.92"], "structure_Å": "Si1 0.00 0.00 1.62; H2 0.01 1.48 1.73; H3 -1.31 -0.67 1.69; H4 0.55 -0.19 0.12; Cl5 1.33 -0.84 2.90; Ir(s) 0.67 -0.65 -1.62; F(l) -3.32 0.16 0.73; F(l) -1.77 3.28 0.90; F(l) 0.15 -2.69 0.50"}}, "notes": ["In RPBE the reactant lies above the free molecule at this structure, so barriers and rates from that state mean little there."], "doubts": ["The barrier to getting through the layer from the gas has no estimate here, and may be what limits this step.", "Some of these results are doubtful; see the notes after them."], "notes_on_the_results": {"doubts": ["SiH3Cl*, with the layer, moves an atom of the slab by about 2.07 Å, so it doesn't simply lie on the face as that was cut.", "In rev-vdW-DF2 2 of 8 starts of SiH3Cl* didn't stay as they were. The lowest of those moved an atom of the surface by 2.2 Å, 0.23 eV below the given state, which may be short-lived.", "On PET-MAD 21 of 112 starts of SiH3Cl* broke up, so it may split where it reaches the slab, as most of those starts put it in a ready hole in the layer. Its state is only the lowest that stayed whole.", "H*, with the layer, moves an atom of the slab by about 1.88 Å, so it doesn't simply lie on the face as that was cut.", "In rev-vdW-DF2 2 of 4 starts of H* didn't stay as they were. The lowest of those moved an atom of the surface by 2.2 Å, 0.05 eV above the given state.", "On a rigid slab the saddle has no imaginary mode, so its lowest one is left out of the rates.", "The top, with the layer, moves an atom of the slab by about 2.0 Å, so it doesn't simply lie on the face as that was cut."]}, "run_times": ["a search for a fragment's layers with the learned potential PET-MAD (120 atoms): 2,787 s on 16 vCPUs (AMD EPYC).", "anneals by molecular dynamics, and relaxations with a learned potential, and not DFT (112 atoms): 114 s on one shared H100.", "relaxations with a learned potential, and not DFT (112 atoms): 2 s on one shared H100.", "rev-vdW-DF2 relaxation of a slab in our DFT code, 5 runs (112 atoms): 120 to 254 s each on 16 vCPUs (AMD EPYC).", "rev-vdW-DF2 single point on a slab in our DFT code, with a search for lower electronic states, 6 runs (112 to 117 atoms): 40 to 755 s each on 16 vCPUs (AMD EPYC, Intel Xeon).", "a search for a fragment's poses with the learned potential PET-MAD (101 atoms): 256 s on 16 vCPUs (Intel Xeon).", "a search for a step's saddles with the learned potential PET-MAD, 3 runs (101 to 117 atoms): 1,513 to 2,966 s each on 16 vCPUs (AMD EPYC, Intel Xeon).", "a search for a fragment's poses among spectators with the learned potential PET-MAD (117 atoms): 1,583 s on 16 vCPUs (Intel Xeon).", "rev-vdW-DF2 search for a saddle and its ends in our DFT code, with the learned potential PET-MAD choosing the steps, 2 runs (117 atoms): 634 to 1,665 s each on 16 vCPUs (AMD EPYC).", "r²SCAN+rVV10 single point on a slab in our DFT code, with a search for lower electronic states, 3 runs (112 to 117 atoms): 140 to 165 s each on 16 vCPUs (AMD EPYC).", "optB88-vdW single point on a slab in our DFT code, with a search for lower electronic states, 3 runs (112 to 117 atoms): 40 to 57 s each on 16 vCPUs (AMD EPYC, Intel Xeon).", "RPBE single point on a slab in our DFT code, with a search for lower electronic states, 3 runs (112 to 117 atoms): 36 to 88 s each on 16 vCPUs (AMD EPYC, Intel Xeon).", "rev-vdW-DF2 force constants of an adsorbate by finite differences in our DFT code (117 atoms): 813 s on 16 vCPUs (AMD EPYC)."]}